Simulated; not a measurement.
{"formula": "Ti4VIr5", "space_group": "Pmmm", "property": "relaxed structure and formation energy", "method": {"name": "r²SCAN", "program": "dft", "known_error": "On magnetic metals in our tests, it missed measured formation enthalpies by 0.08 eV per atom and volumes by 2% on average. Its competing phases and elements may have used any of our builds. Put on one zero, their energies agreed within 0.13 meV per atom in nine of ten, but about one magnetic run in fifty ended in another state."}, "notes": ["The values with spin–orbit coupling rest on a further run, with no atom moved and the spins started along c. All the others leave it out.", "The hull is built from a list of measured and predicted phases of these elements, in the same method. Most of those were relaxed by a learned potential and then loosely by DFT, which in a few left the potential's cell as it was.", "In our tests the cohesive energies of 22 transition metals missed by 0.4 eV per atom on average, and a compound carries its elements' errors in proportion.", "The states at the Fermi level are averaged over about 0.1 eV.", "A label such as Ti1 counts that element's sites, in the structure's order.", "The formation energy is relative to ω-Ti (lower in r²SCAN than its usual form), bcc V and fcc Ir.", "Our list of phases has no other structure of this formula, so none was compared.", "r²SCAN can give a metal moments that are too large, or that the real one lacks, and can choose the wrong order."], "caution": "Some of these results are doubtful; see the notes after them.", "values": {"formation_energy_eV_per_atom": -0.861, "energy_above_hull_meV_per_atom": 46, "cohesive_energy_eV_per_atom": 6.76, "band_gap_eV": 0.0, "states_at_fermi_level_per_eV_per_atom": 0.56, "unenhanced_sommerfeld_coefficient_mJ_per_K2_per_mol_of_atoms": 1.32, "density_g_per_cm3": 13.68, "volume_Å3_per_atom": 14.61, "magnetic_order": "ferromagnetic", "kind_of_order_is_decided_in_this_method": false, "net_moment_μB_per_formula_unit": 0.38, "formation_energy_with_spin_orbit_eV_per_atom": -0.856, "band_gap_with_spin_orbit_eV": 0.0, "states_at_fermi_level_with_spin_orbit_per_eV_per_atom": 0.58, "dimensions_of_bonding": 3, "is_polar": false, "nearest_neighbours_Å": {"V–V": 2.54, "Ti–Ir": 2.62, "V–Ir": 2.65}, "neighbours": {"Ti1": "8 Ir at 2.64 to 2.76 Å, 5 Ti at 2.70 to 3.44 Å and 1 V at 3.39 Å", "Ti2": "8 Ir at 2.62 to 2.74 Å and 6 Ti (4 at 2.83 to 3.07 and 2 at 3.44 to 3.47 Å)", "V": "3 V (1 at 2.54 and 2 at 2.90 Å), 8 Ir (4 at 2.65 and 4 at 2.67 Å) and 2 Ti at 3.39 Å [1 more V at 3.36 Å]", "Ir1": "8 Ti at 2.73 Å and 4 Ir (2 at 2.90 and 2 at 2.95 Å)", "Ir2 and Ir4": "8 Ti at 2.62 to 2.74 Å and 4 Ir at 2.90 to 2.97 Å", "Ir3": "4 V at 2.65 Å, 4 Ti at 2.76 Å and 5 Ir (1 at 2.89, 2 at 2.90 and 2 at 2.98 Å)", "Ir5": "4 Ti at 2.64 Å, 4 V at 2.67 Å and 5 Ir (2 at 2.90, 2 at 2.98 and 1 at 3.11 Å)", "Ir6": "8 Ti (4 at 2.68 and 4 at 2.74 Å) and 5 Ir (2 at 2.90, 2 at 2.97 and 1 at 3.11 Å)"}, "lowest_mixture_of_other_formulas": [{"formula": "Ti5VIr6", "space_group": "Immm", "share_of_atoms": 0.96, "formation_energy_eV_per_atom": -0.92, "structure_is_from": "Alexandria"}, {"formula": "VIr", "space_group": "Cmmm", "share_of_atoms": 0.04, "formation_energy_eV_per_atom": -0.605, "structure_is_from": "the Materials Project"}], "energy_above_that_mixture_meV_per_atom": 46}, "structure": {"cell": {"a": 2.899, "b": 5.9, "c": 17.086}, "sites": [["Ti", "4u", 0, 0.2288, 0.1974], ["Ti", "4u", 0, 0.2601, 0.3984], ["V", "2m", 0, 0.2848, 0], ["Ir", "1d", 0.5, 0, 0.5], ["Ir", "1h", 0.5, 0.5, 0.5], ["Ir", "2s", 0.5, 0, 0.0846], ["Ir", "2s", 0.5, 0, 0.308], ["Ir", "2t", 0.5, 0.5, 0.1083], ["Ir", "2t", 0.5, 0.5, 0.2901]], "relaxed_in": "r²SCAN", "before_relaxation": {"source": "a guess, made by putting other elements into a known structure and scaling its cell", "space_group": "P4/mmm", "cell": {"a": 3.038, "c": 16.182}, "sites": [["Ti", "2g", 0, 0, 0.2055], ["Ti", "2g", 0, 0, 0.4022], ["V", "1a", 0, 0, 0], ["Ir", "1d", 0.5, 0.5, 0.5], ["Ir", "2h", 0.5, 0.5, 0.1194], ["Ir", "2h", 0.5, 0.5, 0.3047]]}}, "notes_on_the_results": {"notes": ["DFT reaches this structure both by itself and after a learned potential has taken the relaxation's first steps. No distortion of lower symmetry was looked for, except any that an order of spins or orbitals brings, so the crystal may be unstable against one.", "The crystal's relaxation began in space group P4/mmm with 10 atoms in the primitive cell, and didn't keep that symmetry.", "The magnetic order is undecided, since the lowest states are too close to rank with confidence."]}, "run_times": {"relaxation_and_ground_state": ["The learned potential PET-OMat, first guess at the structure, which DFT may not use (10 atoms): 7 s on 4 vCPUs (Intel Xeon).", "r²SCAN single point, 7 runs (10 atoms): from 13 s (392 k-points, light settings) to 31 s (576 k-points, spin-polarised) on 4 vCPUs (AMD EPYC), summing to 2.5 min.", "r²SCAN single point, 13 runs (spin-polarised): from 15 s (10 atoms, 784 k-points, light settings) to 1.8 min (40 atoms, 144 k-points) on 16 vCPUs (AMD EPYC), summing to 12 min.", "r²SCAN relaxation, 6 runs (spin-polarised): from 15 s (10 atoms, 324 k-points, 5 steps) to 3.7 min (40 atoms, 80 k-points, 8 steps) on 16 vCPUs (AMD EPYC), summing to 10 min.", "r²SCAN relaxation, 2 runs (10 atoms, 98 k-points, spin-polarised): 16 s (2 steps) and 39 s (8 steps) on 4 vCPUs (AMD EPYC).", "r²SCAN single point, 2 runs (20 atoms, spin-polarised, light settings): 31 s (196 k-points) and 36 s (200 k-points) on 16 vCPUs (AMD EPYC).", "r²SCAN single point with band energies (20 atoms, 288 k-points, bands at 174 k-points, spin-polarised): 88 s on 16 vCPUs (AMD EPYC).", "r²SCAN single point with density of states (20 atoms, 72 k-points, 576-point k-mesh for the density of states, spin-polarised): 41 s on 16 vCPUs (AMD EPYC).", "r²SCAN+SOC single point with density of states (20 atoms, 72 k-points, 576-point k-mesh for the density of states): 2.9 min on 16 vCPUs (AMD EPYC).", "Together these used 7.8 vCPU-hours."]}}